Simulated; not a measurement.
{"formula": "Ge4SiS6", "space_group": "Cc", "property": "surface energy and band edges", "of": {"face": "(0 0 1)", "terminations": ["half a plane of Ge, with Ge at 0.71 Å and S at 1.12 Å beneath it as cut", "half a plane of Ge, with S at 0.56 Å beneath it as cut"]}, "method": {"name": "r²SCAN+rVV10 on a slab", "program": "dft"}, "notes": ["The cut leaves half of one plane on each side, and a face that ends in a whole plane can have very different values.", "The slab's two sides differ, so its energy and stress are their means, and any pair of numbers is in the order of the terminations.", "The slab is bare and stoichiometric. A learned potential (PET-OMat) chose its cut.", "The remaining notes are on the crystal's structure and ground state.", "The gap in r²SCAN+rVV10 is typically 20 to 30% too narrow, by our tests."], "caution": "Some of these results are doubtful; see the notes after them.", "values": {"mean_surface_energy_J_per_m2": null, "ionisation_energy_eV": null, "electron_affinity_eV": null}, "structure": {"cell": {"a": 13.762, "b": 6.585, "c": 12.298, "beta": 110.94}, "sites": [["Ge", "4a", 0, 0.0534, 0], ["Ge", "4a", 0.0424, 0.3742, 0.2851], ["Ge", "4a", 0.2261, 0.2797, 0.7194], ["Ge", "4a", 0.3701, 0.0943, 0.0613], ["Si", "4a", 0.3175, 0.2331, 0.2897], ["S", "4a", 0.0644, 0.2469, 0.4642], ["S", "4a", 0.2306, 0.2474, 0.11], ["S", "4a", 0.2505, 0.0004, 0.8622], ["S", "4a", 0.3068, 0.4968, 0.3863], ["S", "4a", 0.3717, 0.2288, 0.6609], ["S", "4a", 0.4812, 0.2301, 0.3225]], "relaxed_in": "r²SCAN+rVV10", "starting_structure": "a calculated one from the Alexandria database", "slab": {"atoms": 88, "thickness_A": 23.0, "surface_cell": {"a": 7.63, "b": 12.04, "gamma": 99.3}}}, "ground_state": {"method": "r²SCAN+rVV10", "program": "dft", "energy_above_hull_meV_per_atom": 123, "magnetic_order": "none"}, "notes_on_the_results": {"notes": ["As cut, the slab has an electric field inside, from a polar cut or from charge that passes between its sides, and it wasn't relaxed. Another termination of this face needn't have one. Such a field tilts a slab's levels, and makes its energy depend on its thickness. So its figures are unreliable, and none is given as a value.", "The cut breaks 3.3 Ge–S (2.43 to 2.49 Å) bonds per nm², besides 2.2 Ge–S (3.14 Å) contacts, for the two new faces together."], "on_the_method": {"known_error": "None applies, since it gives no value."}}, "run_times": {"this_property": ["The learned potential PET-OMat, first guess at the structure, which DFT may not use (22 atoms): 12 s on 4 vCPUs (Intel Xeon).", "The learned potential PET-OMat, screening and relaxations of candidate slabs, 5 runs (at most 128 atoms): from 53 s (1 face) to 5.8 min (14 faces) on 16 vCPUs, summing to 13 min.", "r²SCAN+rVV10 single point, 26 runs: from 9 s (22 atoms, 32 k-points) to 7.8 min (110 atoms, 36 k-points, cell with vacuum) on 16 vCPUs (AMD EPYC), summing to 47 min.", "r²SCAN+rVV10 single point (44 atoms, 2 k-points, cell with vacuum): 24 s on 4 vCPUs (AMD EPYC).", "r²SCAN+rVV10 relaxation in a fixed cell, 2 runs (6 k-points, cell with vacuum, 6 steps): 31 s (44 atoms) and 57 s (66 atoms) on 16 vCPUs (AMD EPYC).", "r²SCAN+rVV10 single point with band energies (66 atoms, 8 k-points, bands at 14 k-points, cell with vacuum): 91 s on 16 vCPUs (AMD EPYC).", "r²SCAN+rVV10 single point with band energies, 2 runs (22 atoms, bands at 1 k-point): 15 s (15 k-points) and 19 s (24 k-points) on 4 vCPUs (AMD EPYC).", "HSE06 single point with band energies (22 atoms, 24 k-points, bands at 3 k-points): 19 s on 32 vCPUs (AMD EPYC).", "HSE06 single point (44 atoms, 2 k-points, cell with vacuum): 30 s on 16 vCPUs (AMD EPYC).", "Together these used 17 vCPU-hours.", "These runs were for 7 cuts of its faces together."]}}